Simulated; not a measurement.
{"series": "Fluorite oxides with 4 La on cation sites, 2 Ce on cation sites and 2 anion vacancies, in a cell of 32 formula units, stress-free", "what_changes": "the host", "about": "These values are gathered from the members' own records, and the series may have further members that aren't given here. A pair of members is compared in the methods that have both. The methods disagree on it if two put it in opposite orders, each by more than any stated margin, and it's otherwise too close to tell if one is within that margin. Signs are counted likewise. A percentage is null where the mean size is within the margin. Agreement between methods doesn't show that they're right.", "quantities": [{"quantity": "the monoclinic (P2₁/c) phase's energy over the polar phase's, in meV per formula unit", "methods_and_checks": ["DFT, from structures that the learned potential PET-MAD proposed. Each semilocal functional has its own relaxations, and any other method is a single point on those of r²SCAN+rVV10. The nearest checks against measurements follow, for r²SCAN+rVV10. The tetragonal phase's energy over the monoclinic's at 0 K, against the heats of that change in hot HfO2 and ZrO2: 28% too high on 2 values (mark 30%); the change is 98% off. This missed our marks. Whether the dopants with which one lab found a high remanent polarisation (Y, La, Sr, Ba, Nd, Sm and Er) favour polar over monoclinic HfO2, at 6.25%, more than those with a low one (Al, Ga, In, Mg, Co and Ni): 42 of 42 pairs go the right way. This met our marks. The order within either group wasn't tested. Which way HfO2's phases move with more Y, Sr, Ba, Mg or Ce, against experiment: 5 of 6 go the right way. This met our marks. The wrong one is Mg's."], "members": [{"member": "Hf0.5Zr0.5O2", "note": "Its own record lists a doubt. The cell that is listed as the polar phase is strongly distorted, and lies 36% of the way to the tetragonal phase.", "r²SCAN+rVV10": 40.9, "r²SCAN": 25.0, "PBEsol": 25.5, "LDA": 42.9, "HSE06": 15.5}, {"member": "HfO2", "note": "Its own record lists a doubt. The cell that is listed as the polar phase is strongly distorted, and lies 35% of the way to the tetragonal phase.", "r²SCAN+rVV10": 40.3, "r²SCAN": 24.9, "PBEsol": 26.6, "LDA": 42.9, "HSE06": 18.2}, {"member": "ZrO2", "note": "Its own record lists a doubt. The cell that is listed as the polar phase is strongly distorted, and lies 39% of the way to the tetragonal phase.", "r²SCAN+rVV10": 44.3, "r²SCAN": 28.6, "PBEsol": 27.7, "LDA": 47.2, "HSE06": 16.6}], "agreement": {"margin": 2.0, "all methods": {"on_each_member's_sign": {"agree": 3, "disagree": 0}, "on_each_pair's_order": {"agree": 0, "disagree": 0, "too_close_to_tell": 3}}, "r²SCAN against r²SCAN+rVV10": {"on_each_member's_sign": {"agree": 3, "disagree": 0}, "on_each_pair's_order": {"agree": 2, "disagree": 0, "too_close_to_tell": 1}, "mean_difference": -15.7, "mean_absolute_difference_as_percent_of_the_mean_size": 37.5, "mean_absolute_difference_in_changes_between_members_as_percent_of_their_mean_size": 12.5}, "PBEsol against r²SCAN+rVV10": {"on_each_member's_sign": {"agree": 3, "disagree": 0}, "on_each_pair's_order": {"agree": 1, "disagree": 0, "too_close_to_tell": 2}, "mean_difference": -15.2, "mean_absolute_difference_as_percent_of_the_mean_size": 36.4, "mean_absolute_difference_in_changes_between_members_as_percent_of_their_mean_size": 72.5}, "LDA against r²SCAN+rVV10": {"on_each_member's_sign": {"agree": 3, "disagree": 0}, "on_each_pair's_order": {"agree": 2, "disagree": 0, "too_close_to_tell": 1}, "mean_difference": 2.5, "mean_absolute_difference_as_percent_of_the_mean_size": 6.0, "mean_absolute_difference_in_changes_between_members_as_percent_of_their_mean_size": 22.5}, "HSE06 against r²SCAN+rVV10": {"on_each_member's_sign": {"agree": 3, "disagree": 0}, "on_each_pair's_order": {"agree": 0, "disagree": 0, "too_close_to_tell": 3}, "mean_difference": -25.1, "mean_absolute_difference_as_percent_of_the_mean_size": 59.9, "mean_absolute_difference_in_changes_between_members_as_percent_of_their_mean_size": 140.0}}}, {"quantity": "the tetragonal (P4₂/nmc) phase's energy over the polar phase's, in meV per formula unit", "methods_and_checks": ["DFT, from structures that the learned potential PET-MAD proposed. Each semilocal functional has its own relaxations, and any other method is a single point on those of r²SCAN+rVV10. The nearest checks against measurements follow, for r²SCAN+rVV10. The tetragonal phase's energy over the monoclinic's at 0 K, against the heats of that change in hot HfO2 and ZrO2: 28% too high on 2 values (mark 30%); the change is 98% off. This missed our marks. Whether the dopants with which one lab found a high remanent polarisation (Y, La, Sr, Ba, Nd, Sm and Er) favour polar over monoclinic HfO2, at 6.25%, more than those with a low one (Al, Ga, In, Mg, Co and Ni): 42 of 42 pairs go the right way. This met our marks. The order within either group wasn't tested. Which way HfO2's phases move with more Y, Sr, Ba, Mg or Ce, against experiment: 5 of 6 go the right way. This met our marks. The wrong one is Mg's."], "members": [{"member": "Hf0.5Zr0.5O2", "note": "Its own record lists a doubt. The cell that is listed as the polar phase is strongly distorted, and lies 36% of the way to the tetragonal phase. The cell that is listed as tetragonal is so only on average. It has distorted with the cell's own period, and only 36% of the Hf and Zr that could have eight bonds keep them. An undistorted tetragonal phase would lie higher.", "r²SCAN+rVV10": -12.9, "r²SCAN": -9.2, "PBEsol": -13.3, "LDA": -24.0, "HSE06": -7.4}, {"member": "HfO2", "note": "Its own record lists a doubt. The cell that is listed as the polar phase is strongly distorted, and lies 35% of the way to the tetragonal phase. The cell that is listed as tetragonal is so only on average. It has distorted with the cell's own period, and only 36% of the Hf and Zr that could have eight bonds keep them. An undistorted tetragonal phase would lie higher.", "r²SCAN+rVV10": -5.9, "r²SCAN": -5.3, "PBEsol": -6.7, "LDA": -12.3, "HSE06": -3.7}, {"member": "ZrO2", "note": "Its own record lists a doubt. The cell that is listed as the polar phase is strongly distorted, and lies 39% of the way to the tetragonal phase. The cell that is listed as tetragonal is so only on average. It has distorted with the cell's own period, and only 46% of the Hf and Zr that could have eight bonds keep them. An undistorted tetragonal phase would lie higher.", "r²SCAN+rVV10": -21.7, "r²SCAN": -17.7, "PBEsol": -21.7, "LDA": -31.4, "HSE06": -17.4}], "agreement": {"margin": 2.0, "all methods": {"on_each_member's_sign": {"agree": 3, "disagree": 0}, "on_each_pair's_order": {"agree": 3, "disagree": 0}}, "r²SCAN against r²SCAN+rVV10": {"on_each_member's_sign": {"agree": 3, "disagree": 0}, "on_each_pair's_order": {"agree": 3, "disagree": 0}, "mean_difference": 2.77, "mean_absolute_difference_as_percent_of_the_mean_size": 20.5, "mean_absolute_difference_in_changes_between_members_as_percent_of_their_mean_size": 21.5}, "PBEsol against r²SCAN+rVV10": {"on_each_member's_sign": {"agree": 3, "disagree": 0}, "on_each_pair's_order": {"agree": 3, "disagree": 0}, "mean_difference": -0.4, "mean_absolute_difference_as_percent_of_the_mean_size": 3.0, "mean_absolute_difference_in_changes_between_members_as_percent_of_their_mean_size": 5.1}, "LDA against r²SCAN+rVV10": {"on_each_member's_sign": {"agree": 3, "disagree": 0}, "on_each_pair's_order": {"agree": 3, "disagree": 0}, "mean_difference": -9.07, "mean_absolute_difference_as_percent_of_the_mean_size": 67.2, "mean_absolute_difference_in_changes_between_members_as_percent_of_their_mean_size": 29.7}, "HSE06 against r²SCAN+rVV10": {"on_each_member's_sign": {"agree": 3, "disagree": 0}, "on_each_pair's_order": {"agree": 3, "disagree": 0}, "mean_difference": 4.0, "mean_absolute_difference_as_percent_of_the_mean_size": 29.6, "mean_absolute_difference_in_changes_between_members_as_percent_of_their_mean_size": 20.9}}}, {"quantity": "the polar phase's gap, in eV", "methods_and_checks": ["DFT, from structures that the learned potential PET-MAD proposed. Each semilocal functional has its own relaxations, and any other method is a single point on those of r²SCAN+rVV10. The gap counts a defect's level. The nearest checks against measurements follow. The HSE06 gap, against a film of Hf0.5Zr0.5O2: 6% too high on 1 value (mark 10%). This met our marks."], "members": [{"member": "Hf0.5Zr0.5O2", "note": "Its own record lists a doubt. The cell that is listed as the polar phase is strongly distorted, and lies 36% of the way to the tetragonal phase.", "r²SCAN+rVV10": 1.96, "r²SCAN": 1.93, "PBEsol": 1.73, "LDA": 1.76, "HSE06": 3.42}, {"member": "HfO2", "note": "Its own record lists a doubt. The cell that is listed as the polar phase is strongly distorted, and lies 35% of the way to the tetragonal phase.", "r²SCAN+rVV10": 1.93, "r²SCAN": 1.9, "PBEsol": 1.7, "LDA": 1.73, "HSE06": 3.4}, {"member": "ZrO2", "note": "Its own record lists a doubt. The cell that is listed as the polar phase is strongly distorted, and lies 39% of the way to the tetragonal phase.", "r²SCAN+rVV10": 2.01, "r²SCAN": 1.99, "PBEsol": 1.78, "LDA": 1.81, "HSE06": 3.47}], "agreement": {"margin": 0.03, "all methods": {"on_each_member's_sign": {"agree": 3, "disagree": 0}, "on_each_pair's_order": {"agree": 2, "disagree": 0, "too_close_to_tell": 1}}, "r²SCAN against r²SCAN+rVV10": {"on_each_member's_sign": {"agree": 3, "disagree": 0}, "on_each_pair's_order": {"agree": 2, "disagree": 0, "too_close_to_tell": 1}, "mean_difference": -0.0267, "mean_absolute_difference_as_percent_of_the_mean_size": 1.4, "mean_absolute_difference_in_changes_between_members_as_percent_of_their_mean_size": 12.5}, "PBEsol against r²SCAN+rVV10": {"on_each_member's_sign": {"agree": 3, "disagree": 0}, "on_each_pair's_order": {"agree": 2, "disagree": 0, "too_close_to_tell": 1}, "mean_difference": -0.23, "mean_absolute_difference_as_percent_of_the_mean_size": 11.7, "mean_absolute_difference_in_changes_between_members_as_percent_of_their_mean_size": 0.0}, "LDA against r²SCAN+rVV10": {"on_each_member's_sign": {"agree": 3, "disagree": 0}, "on_each_pair's_order": {"agree": 2, "disagree": 0, "too_close_to_tell": 1}, "mean_difference": -0.2, "mean_absolute_difference_as_percent_of_the_mean_size": 10.2, "mean_absolute_difference_in_changes_between_members_as_percent_of_their_mean_size": 0.0}, "HSE06 against r²SCAN+rVV10": {"on_each_member's_sign": {"agree": 3, "disagree": 0}, "on_each_pair's_order": {"agree": 2, "disagree": 0, "too_close_to_tell": 1}, "mean_difference": 1.46, "mean_absolute_difference_as_percent_of_the_mean_size": 74.4, "mean_absolute_difference_in_changes_between_members_as_percent_of_their_mean_size": 12.5}}}]}